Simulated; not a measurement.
{"material": "amorphous Hf₄₈Sr₂₂La₂₀Ba₁₀ oxide", "nominal_atomic_percent": {"Ba": 3.88, "Hf": 18.6, "La": 7.75, "O": 61.24, "Sr": 8.53}, "how_its_cells_were_made": "The learned potential PET-MAD-S 1.6 cooled 6 melts of about 102 atoms (starting temperature 4400 to 4500 K) at 96 to 99 K/ps, with its pressure corrected to DFT's, to 45% of their starting temperature, and then to 300 K in a few ps. VASP, in r²SCAN+rVV10 without spin, then relaxed each glass's atoms and volume at 0 K. Springs kept the hot anions from pairing. So fast a quench leaves more disorder than a real glass has, and the composition may really crystallise or unmix.", "cell": "Number 1 of 6. One cell's values scatter about the glass's.", "atoms_in_the_cell": {"Ba": 4, "Hf": 19, "La": 8, "O": 63, "Sr": 9}, "structure": {"method": "A learned potential's quench, last relaxed in r²SCAN+rVV10 by our DFT code.", "cubic_cell_side_angstrom": 11.697, "positions_angstrom": {"Ba": [[0.52, 1.55, 7.95], [5.18, 3.15, 7.98], [6.13, 6.76, 7.89], [9.19, 7.16, 10.79]], "Hf": [[9.81, 8.92, 2.31], [0.26, 11.56, 2.23], [10.83, 2.66, 4.79], [3.3, 6.58, 1.89], [7.71, 3.59, 5.02], [10.42, 1.91, 11.33], [4.51, 7.12, 4.86], [2.19, 1.37, 10.92], [2.33, 1.52, 4.75], [8.49, 0.5, 6.04], [0.69, 7.09, 0.53], [9.03, 8.98, 7.62], [0.44, 7.14, 7.84], [5.45, 1.01, 5.23], [6.07, 10.61, 8.34], [7.85, 3.46, 11.29], [8.81, 11.19, 10.1], [7.0, 9.62, 0.6], [9.61, 4.87, 1.93]], "La": [[4.66, 2.87, 2.42], [8.99, 4.57, 8.14], [0.43, 10.02, 10.36], [3.02, 10.42, 7.31], [3.19, 7.58, 9.82], [6.82, 6.64, 2.27], [1.37, 8.04, 4.2], [2.34, 4.84, 5.96]], "O": [[4.57, 9.31, 8.75], [3.43, 8.61, 5.58], [1.46, 8.95, 8.32], [2.05, 6.0, 8.18], [10.78, 8.32, 3.93], [3.06, 6.09, 3.95], [6.66, 7.77, 0.2], [0.64, 2.52, 11.52], [2.69, 3.2, 3.61], [8.28, 1.26, 11.03], [0.53, 7.38, 10.22], [0.48, 1.43, 3.49], [9.72, 3.93, 5.93], [9.4, 3.0, 1.11], [10.7, 0.38, 9.97], [10.73, 8.36, 6.8], [5.17, 0.61, 8.85], [9.79, 3.44, 10.11], [2.59, 8.12, 0.57], [0.69, 6.49, 5.86], [3.8, 2.05, 6.07], [8.17, 11.42, 8.14], [8.94, 1.97, 4.33], [7.75, 9.13, 2.49], [3.98, 0.66, 3.79], [6.88, 10.42, 10.3], [1.6, 0.08, 6.05], [6.05, 2.77, 4.17], [5.73, 10.96, 1.26], [7.04, 4.09, 9.62], [10.52, 0.6, 1.07], [11.28, 8.75, 0.86], [11.12, 5.46, 0.59], [2.6, 2.84, 9.63], [1.38, 10.27, 3.32], [7.02, 9.06, 7.31], [8.18, 4.83, 3.5], [4.76, 5.23, 1.71], [10.42, 1.02, 6.18], [8.92, 10.09, 0.25], [8.94, 10.24, 5.88], [6.47, 7.16, 4.61], [10.92, 4.2, 3.41], [7.2, 4.67, 6.57], [9.32, 6.92, 2.16], [1.93, 11.62, 9.49], [4.57, 6.0, 9.68], [10.25, 10.77, 3.07], [7.04, 1.88, 6.46], [8.07, 5.2, 0.55], [0.93, 2.86, 5.78], [4.4, 5.72, 6.25], [2.31, 5.51, 0.23], [7.13, 0.12, 4.45], [8.66, 7.09, 8.23], [1.5, 11.44, 0.58], [1.25, 6.6, 2.41], [3.64, 1.79, 0.46], [10.99, 5.63, 8.42], [6.25, 2.86, 0.57], [9.85, 9.51, 9.39], [5.3, 11.05, 6.4], [4.46, 7.98, 2.77]], "Sr": [[5.69, 0.81, 11.15], [9.98, 6.35, 5.05], [6.82, 9.52, 4.84], [1.11, 3.88, 1.95], [4.36, 4.28, 11.11], [11.25, 10.46, 5.32], [0.81, 4.64, 10.04], [8.4, 0.69, 2.3], [3.51, 10.31, 2.01]]}}, "density": {"method": "The volume that VASP's r²SCAN+rVV10 gave after the learned potential's quench.", "known_error": "It was 4% from the measured density (root mean square) in 45 oxide glasses and dense films.", "g_per_cm3": 7.11}, "thermal_conductivity": {"method": "Calculated by the harmonic theory of Allen and Feldman, in r²SCAN+rVV10 without spin, by our plane-wave PAW DFT code. That relaxed the cell's atoms again at its volume, to 0.003 eV/Å, and found its force constants by perturbation theory, at 500 eV and Γ. They were interpolated to 4×4×4 wavevectors, with the long-ranged forces of the Born charges. A mode's diffusivity sums its couplings to the others by the heat flux, and we gave that sum's delta function a Gaussian's standard deviation of 0.86 meV, which is four spacings of the lower half of the modes. The modes have Bose–Einstein statistics, and the structure is frozen at every temperature. Anharmonicity, the long free paths of sound waves, any electrons' heat and a film's interfaces are left out.", "known_error": "It usually reads low, and it failed its check on films. For about 55 bulk oxide glasses at room temperature, it gave a median 0.8 of the measured value, and 0.65 to 1.1 for eight in ten. About a quarter of those were measured as diffusivities, which we multiplied by our own heat capacities. For 19 oxide and nitride films the median was 0.8 too, but that range was 0.5 to 1.6, and it predicted the changes between one laboratory's films no better than assuming none. In–Zn and In–Ga–Zn oxides read 0.45 to 0.75, and no oxide of Hf or Zr could be checked. Other temperatures are nearly unchecked, and the cold values can be much lower still, as Si₃N₄'s was at 100 K.", "at_300_k_w_per_m_k": 0.66, "along_x_y_and_z_at_300_k_w_per_m_k": [0.743, 0.63, 0.607], "by_temperature_w_per_m_k": {"100 K": 0.38, "150 K": 0.492, "200 K": 0.57, "250 K": 0.623, "300 K": 0.66, "400 K": 0.704, "500 K": 0.728, "600 K": 0.742}}, "dielectric_response": {"method": "Perturbation theory in r²SCAN+rVV10 by our DFT code, on a shifted 2×2×2 mesh, with the ions' part from the harmonic modes at Γ. One soft mode can dominate that part in a cell.", "known_error": "These weren't themselves checked against measurements. In 356 oxide cells both constants were a median 2% above those of a method in VASP, whose static constant erred by about 25% against measured oxides. That one was 1.6 to 1.8 times too high for five of nine films with much La or Zr, and only 0.4 to 0.6 of the four highest measured constants, those of Nb₂O₅, SrTa₂O₆, LaLuO₃ and a bismuth borate.", "electronic_dielectric_constant": 3.88, "static_dielectric_constant": 19.3, "mean_born_charges_e": {"Ba": 2.8, "Hf": 4.59, "La": 4.11, "O": -2.44, "Sr": 2.52}}, "run_times": ["r²SCAN+rVV10 relaxation, perturbation theory with a field and Allen–Feldman sums in our DFT code (103 atoms): 1,053 s on 16 vCPUs (AMD EPYC)."]}